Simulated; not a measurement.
{"formula": "MgPd2PtO6", "space_group": "Cmmm", "property": "Seebeck coefficient against doping and temperature", "of": {"carriers": "electrons"}, "method": {"name": "Boltzmann equation at a constant relaxation time, on HSE06's bands with spin–orbit coupling", "program": "The DFT code and BoltzTraP2 26.3.1", "known_error": "In our tests on five undoped semimetals at 300 K, it had the wrong sign in two, and missed the measured coefficients by 8 to 79 μV/K, while it gave another, Fe₂VAl, a false gap of about 1 eV. In later tests with the DFT code on ScAs and WSi₂, whose bands overlap by over 1 eV, it had the right signs, and missed their small coefficients by up to 7 μV/K. In our tests on 16 doped crystals with gaps under 1 eV in r²SCAN, it missed 66 measured coefficients by 20 μV/K in the median, and nine in ten by under 70. Our tests had bands that were fitted to HSE06's levels at fewer k-points."}, "notes": ["Each mass is that of one parabolic band with as many electrons and the same conductivity or Seebeck coefficient. Those are of the electrons alone, and count the undoped crystal's own among them.", "The values without an axis are for grains of all orientations side by side.", "While one sign of carrier conducts, the coefficient depends on how the relaxation time changes with energy, and not on its length. The second set of values has scattering in proportion to the density of states, which in doped crystals missed measurements by more, nearly always falling short, and sometimes had the wrong sign.", "Doping only moves the Fermi level in the static crystal's bands, which is crude at 10²¹ per cm³. Phonon drag and polarons are left out, and whether the crystal can be so doped or so heated isn't calculated."], "caution": "Some of these results are doubtful; see the notes after them.", "structure": {"cell": {"a": 7.094, "b": 9.887, "c": 3.153}, "sites": [["Mg", "2a", 0, 0, 0], ["Pd", "4f", 0.25, 0.25, 0.5], ["Pt", "2b", 0.5, 0, 0], ["O", "4j", 0, 0.149, 0.5], ["O", "8p", 0.2101, 0.3737, 0]], "relaxed_in": "r²SCAN", "starting_structure": "a calculated one from the Open Quantum Materials Database"}, "values": {"net_doping_per_cm3": [1e+18, 1e+19, 1e+20, 1e+21], "seebeck_coefficient_microvolt_per_K": {"300 K": [-413, -235, -146, -112], "600 K": [163, -176, -298, -176], "900 K": [168, 136, -172, -214]}, "seebeck_coefficient_with_scattering_by_density_of_states_microvolt_per_K": {"300 K": [-330, -144, 2, 30], "600 K": [-10, -176, -109, 2], "900 K": [140, 116, -61, -50]}, "seebeck_coefficient_by_axis_microvolt_per_K": {"a": {"300 K": [-450, -272, -180, -102], "600 K": [-402, -447, -313, -162], "900 K": [-365, -374, -360, -202]}, "b": {"300 K": [-407, -223, -113, -123], "600 K": [-378, -411, -283, -177], "900 K": [-357, -366, -355, -211]}, "c": {"300 K": [-402, -226, -144, -115], "600 K": [307, -15, -296, -185], "900 K": [263, 243, -55, -222]}}, "conductivity_over_relaxation_time_1e18_per_ohm_m_s": {"300 K": [0.05, 0.45, 2.7, 14], "600 K": [0.3, 0.32, 1.8, 13], "900 K": [2.0, 1.9, 2.1, 12]}, "conductivity_over_relaxation_time_by_axis_1e18_per_ohm_m_s": {"a": {"300 K": [0.032, 0.3, 2.3, 15], "600 K": [0.1, 0.21, 1.6, 12], "900 K": [0.53, 0.58, 1.4, 11]}, "b": {"300 K": [0.041, 0.37, 2.0, 7.9], "600 K": [0.084, 0.17, 1.2, 8.1], "900 K": [0.39, 0.43, 1.0, 7.6]}, "c": {"300 K": [0.077, 0.68, 3.8, 19], "600 K": [0.72, 0.59, 2.6, 19], "900 K": [5.1, 4.7, 3.8, 19]}}, "undoped_seebeck_coefficient_microvolt_per_K": {"300 K": 144, "600 K": 203, "900 K": 172}, "undoped_seebeck_coefficient_with_scattering_by_density_of_states_microvolt_per_K": {"300 K": -239, "600 K": 21, "900 K": 142}, "undoped_seebeck_coefficient_by_axis_microvolt_per_K": {"a": {"300 K": -422, "600 K": -382, "900 K": -364}, "b": {"300 K": -502, "600 K": -361, "900 K": -356}, "c": {"300 K": 354, "600 K": 333, "900 K": 265}}, "undoped_conductivity_over_relaxation_time_1e18_per_ohm_m_s": {"300 K": 0.0038, "600 K": 0.31, "900 K": 2.0}, "undoped_conductivity_over_relaxation_time_by_axis_1e18_per_ohm_m_s": {"a": {"300 K": 0.0013, "600 K": 0.096, "900 K": 0.52}, "b": {"300 K": 0.0016, "600 K": 0.078, "900 K": 0.38}, "c": {"300 K": 0.0084, "600 K": 0.77, "900 K": 5.2}}, "undoped_carriers_of_each_sign_per_cm3": {"300 K": 3.3e+16, "600 K": 4.6e+18, "900 K": 3.6e+19}, "fermi_level_above_the_conduction_band_bottom_eV": {"300 K": [-0.06, 0.01, 0.09, 0.19], "600 K": [-0.15, -0.1, 0.01, 0.15], "900 K": [-0.17, -0.16, -0.08, 0.11]}, "conductivity_mass_in_electron_masses": {"300 K": [0.57, 0.62, 1.0, 2.0], "600 K": [1.4, 1.4, 1.6, 2.1], "900 K": [2.0, 2.0, 2.0, 2.3]}, "seebeck_mass_in_electron_masses": {"300 K": [0.55, 0.6, 1.3, 4.1], "600 K": [2.0, 2.0, 2.4, 3.9], "900 K": [3.1, 3.1, 3.2, 3.7]}, "highest_power_factor_over_relaxation_time_1e10_W_per_m_K2_s": {"300 K": 18, "600 K": 41, "900 K": 57}, "doping_at_that_power_factor_per_cm3": {"300 K": 1e+21, "600 K": 1e+21, "900 K": 1e+21}, "seebeck_coefficient_at_that_power_factor_microvolt_per_K": {"300 K": -112, "600 K": -176, "900 K": -214}, "gap_of_these_bands_eV": 0.32}, "ground_state": {"method": "r²SCAN", "program": "dft", "energy_above_hull_meV_per_atom": 39, "magnetic_order": "none"}, "notes_on_the_results": {"notes": ["HSE06's levels were calculated at every k-point. A rough fit to them, from r²SCAN's bands, served only to choose the first of those k-points.", "The bands have a gap of 0.32 eV, against next to no gap or overlap in r²SCAN with spin–orbit coupling.", "Within 0.3 eV of their bottom, the conduction bands have minima at the zone-boundary point k = (0, 0, 0.5) (one valley) and at the zone-boundary point k = (0, 0, 0.5) (one valley, 0.19 eV higher). Here k is in the reciprocal axes of the conventional cell. Valleys with a barrier of under 15 meV between them count as one. Where two bands cross, the interpolation can make the crossing look like a valley.", "The sums count the calculated bands' states within 1.2 eV of the band edges, with BoltzTraP2's limit on the Fermi function's argument (fd._FD_XMAX) set to 60. For the second set, our script finds the mean squared velocity at each energy in bins of 0.005 meV, on up to eight randomly shifted k-meshes.", "BoltzTraP2 interpolated the bands from 568 k-points that symmetry leaves distinct, and misses further points near the edges by about 1 meV. As a check, the sums were repeated with those further points in the interpolation, with other random shifts. That changes the given tables of Seebeck coefficients and conductivities by 1% or less, with a coefficient's size taken as at least 86 μV/K and at most 500.", "The undoped crystal's own electrons and holes change the coefficient by 10 μV/K or more up to 10¹⁹ per cm³ at 600 K and up to 10²⁰ at 900 K, and the second set's often at heavier doping and lower temperature too. Those values, of which some even have their sign reversed, hang on the gap, and on giving electrons and holes the same relaxation time.", "The undoped values hang on the gap, and the coefficient above all on the assumption that electrons and holes have the same relaxation time. At 300 K the two sets disagree even in its sign, so the bands alone don't settle it. At 300 K they hold only for a perfect crystal, since a real one's defects can outnumber so few carriers.", "The highest power factor is sought among the dopings of 10¹⁷ to 10²¹ per cm³ that give the coefficient the carriers' own sign, and leave the Fermi level within 0.5 eV of the gap. At 300, 600 and 900 K it is still rising at one of those limits.", "The remaining notes are on the crystal's structure and ground state.", "In r²SCAN, a gap as narrow as this crystal's is often half the real one, or less.", "Spin–orbit coupling takes the ground state's density of states at the Fermi level from 0.00 to 0.06 per eV per atom."]}, "run_times": {"this_property": ["r²SCAN+SOC single point with band energies, 10 runs (10 atoms, 432 k-points): from 10 s (bands at 10 k-points) to 20 s (bands at 126 k-points) on 16 vCPUs (AMD EPYC), summing to 2.5 min.", "Gaussian-process model of a hybrid's correction to the bands, 5 runs: 2 s each on 4 vCPUs (AMD EPYC), summing to 10 s.", "HSE06+SOC single point with band energies, 4 runs (10 atoms, 54 k-points, light settings): from 41 s (bands at 18 k-points) to 48 s (bands at 12 k-points) on 16 vCPUs (AMD EPYC), summing to 3.0 min.", "HSE06+SOC single point with band energies, 7 runs (10 atoms, 54 k-points, light settings): from 64 s (bands at 7 k-points) to 9.5 min (bands at 116 k-points) on 16 vCPUs (Intel Xeon), summing to 35 min.", "BoltzTraP2, band interpolation and Boltzmann transport, 2 runs (10 atoms, 4 bands): 31 s (568 irreducible k-points) and 39 s (596 irreducible k-points) on 4 vCPUs (Intel Xeon).", "BoltzTraP2, band interpolation and search for valleys (10 atoms, 4 bands, 568 irreducible k-points): 30 s on 4 vCPUs (Intel Xeon).", "Together these used 11 vCPU-hours."]}}